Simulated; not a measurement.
{"formula": "Mg5Zn6", "space_group": "Cmmm", "property": "orbital make-up of the electronic states", "method": {"name": "r²SCAN, with Löwdin's projections of the states", "program": "our DFT code", "known_error": "In our tests on 61 crystals, our DFT code and VASP agreed within 0.05 eV on a centre and 1 point on a share nine times in ten, but another choice of orbitals often changes a share by 10 to 60% of itself, and typically moves a centre by 0.1 eV, or by 0.3 for an early metal's d and 0.7 for a metal's p."}, "notes": ["Our DFT code projects the states on free atoms' orbitals, made orthogonal by Löwdin's method, and our own script averages over energy, so counts and shares are approximate.", "A shell's centre is the mean energy of the middle 80% of its filled states, over all its element's atoms, and its marks are the means around their 10% and 90% points. Its count includes its share of the bonds, so a formally empty shell has one too.", "In our tests against measurement (in arXiv:1505.05245 and arXiv:2007.11150), r²SCAN put the d states of Zn and Cd 1.6 to 3.2 eV too high.", "Energies are from the Fermi level, and states are counted down to −17 eV. A shell may have gaps between its marks, so its centre is a mean and needn't be a level. Weight in a distant band can pull a mark far out, and the centre too.", "Densities of states are of both spins, and are converged to about 5%, except beside narrow peaks and in dips. Those at the Fermi level are averaged over about 0.1 eV, so beside a steep edge they take in its tail."], "caution": "Some of these results are doubtful; see the notes after them.", "values": {"filled_shells": {"Zn 3d": {"electrons_per_atom": 10.0, "centre_eV": -7.72, "lower_mark_eV": -8.1, "upper_mark_eV": -7.3}}, "states_at_the_fermi_level_per_eV_per_atom": 0.25, "mean_states_per_eV_per_atom_in_ranges_from_the_fermi_level": {"−1.5 to 0 eV": 0.3, "−0.3 to 0 eV": 0.27, "0 to 0.3 eV": 0.25, "0 to 1.5 eV": 0.3}, "shares_at_the_fermi_level_percent": {"Zn 3d": 1, "the rest": 99}, "states_at_the_fermi_level_per_eV_per_atom_of_its_element": {"Zn 3d": 0.004}}, "structure": {"cell": {"a": 4.338, "b": 28.364, "c": 3.113}, "sites": [["Mg", "2a", 0, 0, 0], ["Mg", "4i", 0, 0.373, 0], ["Mg", "4j", 0, 0.1897, 0.5], ["Zn", "4i", 0, 0.2742, 0], ["Zn", "4j", 0, 0.0896, 0.5], ["Zn", "4j", 0, 0.4565, 0.5]], "relaxed_in": "r²SCAN", "starting_structure": "a calculated one from the Alexandria database"}, "ground_state": {"method": "r²SCAN", "program": "our DFT code", "energy_above_hull_meV_per_atom": 39, "magnetic_order": "none"}, "notes_on_the_results": {"notes": ["Within 1.5 eV of the Fermi level the density of states, per eV and atom and averaged over about 0.1 eV, is highest (0.33) at +0.60 eV. Within 1.5 eV of the Fermi level it is lowest (0.25) at +0.05 eV.", "The rest of the states lies in shells that aren't named, such as most elements' outer s, or in no orbital, as between the atoms. At the Fermi level it is so large that the named shells are a poor description. Most metals' empty p shells aren't projected on, so their neighbours' counts and shares take in part of that weight."]}, "run_times": {"this_property": ["Our DFT code, r²SCAN single point with density of states (11 atoms, 704 k-points, 4,725-point k-mesh for the density of states): 44 s on 16 vCPUs (AMD EPYC)."]}}